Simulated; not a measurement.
{"formula": "NbV6Mo12", "space_group": "P-1", "property": "plasma frequency and Fermi velocity", "method": {"name": "r²SCAN", "program": "The DFT code and BoltzTraP2 26.3.1", "known_error": "In our tests on 28 metals, its plasma frequencies missed the measured ones by 13% in the median and were mostly too high, most of all in the magnets Fe and FeSn, at 1.7 and 2.6 times the measured."}, "caution": "Some of these results are doubtful; see the notes after them.", "values": {"plasma_frequency_eV": null, "rms_fermi_velocity_1e5_m_per_s": null, "resistivity_times_mean_free_path_1e-16_ohm_m2": null}, "structure": {"cell": {"a": 5.151, "b": 6.759, "c": 9.191, "alpha": 105.76, "beta": 104.93, "gamma": 102}, "sites": [["Nb", "1a", 0, 0, 0], ["V", "2i", 0.1069, 0.8442, 0.5249], ["V", "2i", 0.27, 0.1072, 0.3197], ["V", "2i", 0.425, 0.3733, 0.1066], ["Mo", "2i", 0.0533, 0.4203, 0.266], ["Mo", "2i", 0.1551, 0.2604, 0.7866], ["Mo", "2i", 0.2125, 0.6816, 0.0538], ["Mo", "2i", 0.3154, 0.5253, 0.5789], ["Mo", "2i", 0.3677, 0.9466, 0.8387], ["Mo", "2i", 0.4781, 0.7918, 0.3722]], "relaxed_in": "r²SCAN", "starting_structure": "a calculated one from the Alexandria database"}, "ground_state": {"method": "r²SCAN", "program": "dft", "energy_above_hull_meV_per_atom": 23, "magnetic_order": "none"}, "notes_on_the_results": {"notes": ["The sums over the Fermi surface are at 300 K, without spin–orbit coupling. The plasma frequency is Drude's, unscreened. All electrons are taken to have one mean free path λ, which isn't calculated. Correlations that make electrons heavier are left out. The figures below failed a check, so they are only a guide, and aren't given as values.", "The plasma frequency is 5.94 eV at 10° from [110], 5.44 at 12° from the normal to the ab plane and 5.12 at 22° from [1−10], with a root mean square of 5.51. The root-mean-square velocity is 5.71 × 10⁵ m/s. On their own k-mesh, these sums have 0.53 states per eV and atom at the Fermi level.", "The resistivity times λ is 8.87 × 10⁻¹⁶ Ω m² at 9° from [110], 10.4 at 12° from the normal to the ab plane and 11.4 at 20° from [1−10], with a harmonic mean of 10.1.", "These figures aren't quite converged: between the two densest k-meshes that were used, the lowest, the middle and the highest plasma frequency differ by 0.31, 0.34 and 0.32 eV, and their root mean square by 6%.", "These figures fail our check of the slopes at some points, where the interpolated ones are about 7% too shallow."]}, "run_times": {"this_property": ["r²SCAN single point with band energies, 25 runs (19 atoms, 168 k-points): from 58 s (bands at 136 k-points) to 3.1 min (bands at 320 k-points) on 16 vCPUs (Intel Xeon), summing to 41 min.", "BoltzTraP2, band interpolation and Boltzmann transport, 4 runs (19 atoms): from 4 s (11 bands, 136 irreducible k-points) to 49 s (12 bands, 2,976 irreducible k-points) on 4 vCPUs (AMD EPYC), summing to 70 s.", "BoltzTraP2, band interpolation and Boltzmann transport (19 atoms, 12 bands, 8,210 irreducible k-points): 2.5 min on 32 vCPUs (AMD EPYC).", "Together these used 12 vCPU-hours."]}}